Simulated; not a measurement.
{"formula": "Sc3ZnAl2", "space_group": "P4/mmm", "property": "electric field gradients and quadrupole couplings", "method": {"name": "r²SCAN", "program": "dft", "known_error": "In our tests on 74 crystals, 83 quadrupole couplings of various elements lay typically 10% from the measured ones, and within 25% four times in five, though small ones can be far off."}, "notes": ["The gradients are for atoms at rest. Vzz is the tensor's principal value of largest size. A coupling is the size of eQVzz/h, for the isotope's tabulated quadrupole moment Q (Stone, IAEA, INDC(NDS)-0833, 2021). A site's number counts its element's sites in the structure's order."], "caution": "Some of these results are doubtful; see the notes after them.", "structure": {"cell": {"a": 3.315, "c": 10.359}, "sites": [["Sc", "1a", 0, 0, 0], ["Sc", "2g", 0, 0, 0.341], ["Zn", "1d", 0.5, 0.5, 0.5], ["Al", "2h", 0.5, 0.5, 0.1715]], "relaxed_in": "r²SCAN", "starting_structure": "a calculated one from the Alexandria database"}, "values": {"sites": {"Sc1": {"Vzz_1e21_V_per_m2": -0.13, "asymmetry": 0.0, "isotope": "45Sc", "quadrupole_coupling_size_MHz": 0.714, "highest_NQR_line_MHz": 0.153}, "Sc2": {"Vzz_1e21_V_per_m2": 0.25, "asymmetry": 0.0, "isotope": "45Sc", "quadrupole_coupling_size_MHz": 1.33, "highest_NQR_line_MHz": 0.286}, "Zn": {"Vzz_1e21_V_per_m2": 1.67, "asymmetry": 0.0, "isotope": "67Zn", "quadrupole_coupling_size_MHz": 4.93, "highest_NQR_line_MHz": 1.48}, "Al": {"Vzz_1e21_V_per_m2": -0.77, "asymmetry": 0.0, "Vzz_axis": "along c", "isotope": "27Al", "quadrupole_coupling_size_MHz": 2.72, "highest_NQR_line_MHz": 0.817}}}, "ground_state": {"method": "r²SCAN", "program": "dft", "energy_above_hull_meV_per_atom": 0, "magnetic_order": "none"}, "notes_on_the_results": {"notes": ["By Löwdin's projections, Al's p orbital along the axis of Vzz holds 0.96 electrons, and the two across it 0.84 each on average. These counts move charge from anions to cations, so they compare only between sites with like neighbours, and to about 0.03 electron. In our tests an imbalance of under 0.2 electron followed the gradient poorly.", "At Sc1, Sc2 and Zn, a coarser mesh of k-points may change the gradient by up to a quarter, or by 0.04 × 10²¹ V/m² where it is small."]}, "run_times": {"this_property": ["r²SCAN single point with electric field gradients (6 atoms, 3,528 k-points): 9 s on 16 vCPUs (AMD EPYC).", "r²SCAN single point with electric field gradients (6 atoms, 1,568 k-points): 13 s on 4 vCPUs (AMD EPYC).", "r²SCAN single point (6 atoms, 768 k-points): 11 s on 4 vCPUs (AMD EPYC).", "Together these used 4.0 vCPU-minutes."]}}